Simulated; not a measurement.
{"formula": "YAl7N8", "space_group": "Cm", "property": "point defect", "of": {"defect": "N on Al's site", "site": ["Al", "4b", 0.2526, 0.2555, 0.5069]}, "method": {"name": "HSE06 supercell at one k-point, with the atoms held where r²SCAN left them after a search in PBEsol, and corrected for its size", "program": "VASP 6.6.1, with our DFT code for the band gap and the permittivities, and pydefect 0.10.1 for the correction", "known_error": "This sort of defect wasn't checked systematically, but donors' levels deeper than 0.1 eV were 0.3 eV from measured ones on average, and anion vacancies' 0.5 eV."}, "notes": ["Only the nearest neighbours are listed, so longer bonds may be left out.", "The remaining notes are on the crystal's structure and ground state.", "The gap in r²SCAN is typically 20 to 30% too narrow, by our tests."], "caution": "Some of these results are doubtful; see the notes after them.", "values": {"host_band_gap_eV": 4.53, "stable_charges": [2, 0, -1, -2, -3, -4], "further_charges_may_be_stable": true, "transition_levels": [{"charges": "+2/0", "above_valence_band_eV": 1.15, "below_conduction_band_eV": 3.38}, {"charges": "0/-1", "above_valence_band_eV": 2.41, "below_conduction_band_eV": 2.12}, {"charges": "-1/-2", "above_valence_band_eV": 3.9, "below_conduction_band_eV": 0.63}, {"charges": "-2/-3", "above_valence_band_eV": 3.96, "below_conduction_band_eV": 0.57}, {"charges": "-3/-4", "above_valence_band_eV": 4.31, "below_conduction_band_eV": 0.21}]}, "structure": {"cell": {"a": 10.182, "b": 6.377, "c": 7.505, "beta": 132.21}, "sites": [["Y", "2a", 0, 0, 0], ["Al", "2a", 0.0957, 0, 0.6747], ["Al", "2a", 0.5066, 0, 0.017], ["Al", "2a", 0.5782, 0, 0.6701], ["Al", "4b", 0.2526, 0.2555, 0.5069], ["Al", "4b", 0.3453, 0.2474, 0.1841], ["N", "2a", 0.219, 0, 0.0078], ["N", "2a", 0.285, 0, 0.6752], ["N", "2a", 0.7011, 0, 0.0124], ["N", "2a", 0.7467, 0, 0.6391], ["N", "4b", 0.0348, 0.2706, 0.1953], ["N", "4b", 0.4445, 0.2547, 0.5126]], "relaxed_in": "r²SCAN", "starting_structure": "an ordered model of a disordered alloy, made by putting other elements into a structure from the Materials Project or the Crystallography Open Database and relaxing it with the learned potential PET-OMat"}, "ground_state": {"method": "r²SCAN", "program": "our DFT code", "energy_above_hull_meV_per_atom": 152, "magnetic_order": "none"}, "notes_on_the_results": {"notes": ["Charges from +2 to −4 were calculated, in a supercell of 64 atoms whose images lie 9.8 Å apart. There, at one mean-value k-point, away from Γ, VASP relaxed 28 defect structures with PBEsol, and then, with r²SCAN, the best at each charge that the defect held. A relaxation stops, often at its first step in the second functional, once it is predicted to gain under 4 meV more in the first or 8 meV in the second, and that gain is counted. One that runs out of steps may have up to 50 meV left. The size correction (after Kumagai and Oba) uses a static permittivity of 8.8 to 10.2 by axis. Of three sites it is on the one that is lowest at a charge of +2, by 0.20 and 2.01 eV in PBEsol. Its other charges were started only there, and on another site its levels may differ. Of the five sites that Al has, only three were calculated.", "VASP then ran HSE06 on seven of the defect's structures and on the perfect cell, with the atoms held. Those are the states that were stable in r²SCAN or might become so, and the hybrid hasn't tested any other charge. The valence-band top is the perfect cell's highest level, moved by r²SCAN's step from its k-point to the true top, and the gap of 4.5 eV is HSE06's by our DFT code.", "As the Fermi level rises through the gap, the defect's charge seems to go from +2 to 0, then −1, then −2, then −3, then −4. (+2/0) lies 1.15 eV above the valence-band top and 3.38 eV below the conduction-band bottom. It takes more than one electron at once, but there the charge +1 lies 0.00 eV higher, so near that a negative U isn't shown. (0/−1) lies 2.41 eV above the valence-band top and 2.12 eV below the conduction-band bottom. (−1/−2) lies 3.90 eV above the valence-band top and 0.63 eV below the conduction-band bottom. (−2/−3) lies 3.96 eV above the valence-band top and 0.57 eV below the conduction-band bottom. (−3/−4) lies 4.31 eV above the valence-band top and 0.21 eV below the conduction-band bottom.", "Counting from the valence-band top, the study from r²SCAN's energies, in the same gap, has (+2/0) at 1.17 eV; (0/−1) at 2.47 eV; (−1/−2) at 3.92 eV; (−2/−3) at 3.92 eV; (−3/−4) at 4.40 eV.", "At a charge of +2, it has 3 N at 1.35 Å, where Al had 4 N at 1.85 to 1.95 Å, and lies 0.8 Å off the site. At a charge of 0, it has 2 N at 1.32 Å, where Al had 4 N at 1.85 to 1.95 Å, and lies 1.1 Å off the site. At a charge of −1, with one unpaired electron and 61% of the atoms' spin on one N, it has 2 N at 1.40 Å, where Al had 4 N at 1.85 to 1.95 Å, and lies 1.1 Å off the site. At a charge of −2, it has 2 N at 1.48 Å, where Al had 4 N at 1.85 to 1.95 Å, and lies 1.0 Å off the site. At a charge of −3, with one unpaired electron and 63% of the atoms' spin on one N, it has 1 N at 1.40 Å, where Al had 4 N at 1.85 to 1.95 Å, and lies 1.5 Å off the site, and one N atom has moved 0.7 Å away from the defect's site.", "At a charge of 0, HSE06 leaves a force of 1.3 eV/Å, net of any in the perfect cell, on an atom, so that state might gain up to some tenths of an eV by relaxing.", "That near the conduction-band bottom, and at so high a charge, (−3/−4) may not lie in the gap at all, given the error of the correction for the cell's size.", "The study in r²SCAN has these doubts, which the hybrid hasn't tested. A separate search, for the crystal's doping limits, found this defect lower, with a formation energy at the valence-band top of 4.08 eV at a charge of +3, 12.78 eV at −2, 15.94 eV at −3, 20.05 eV at −4, 25.00 eV at −5 and 29.54 eV at −6, though perhaps on another site. So a stable charge or a level may be missing or wrong here.", "The charge −2 is stable by only 0.03 eV, which is within this method's error, so it may not be stable at all. HSE06 often makes so wide a gap too narrow, by a few tenths of an eV or, in the widest, by over 2 eV, so levels may lie further from one edge or both than is given, and one just inside the true gap may be missed."]}, "run_times": {"this_property": ["Our DFT code, r²SCAN single point (16 atoms, 45 k-points): 6 s on 4 vCPUs (AMD EPYC).", "Our DFT code, HSE06 single point with band energies (16 atoms, 3×3×3 k-mesh, bands at 1 k-point): 25 s on 16 vCPUs (AMD EPYC).", "Our DFT code, r²SCAN single point with band energies (16 atoms, 108 k-points, bands at 4 k-points): 12 s on 4 vCPUs (AMD EPYC).", "Our DFT code, r²SCAN DFPT Γ-point phonons, permittivity and Born charges with their ground state (16 atoms, 45 k-points, 45-point k-mesh for the density and further k-points of its own for the field's response): 26 s on 16 vCPUs (AMD EPYC).", "pydefect, finite-size charge corrections, 35 runs: 2 to 3 s each on 4 vCPUs (AMD EPYC), summing to 79 s.", "Its runs, timed or not, include those on the perfect crystal, and the semilocal search for the defect's structures."]}}